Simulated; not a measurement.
{"material": "Mo₀.₂₅W₀.₇₅Te₂ on SnS", "family": "stacked monolayers of unlike semiconductors", "design": {"first": "SnS", "second": "Mo0.25W0.75Te2"}, "what": "The band offsets of one monolayer on another. The barrier for an electron is the second sheet's conduction edge less the first's, and for a hole the first's valence edge less the second's. Where a sheet's two faces are of different elements, the one named last faces the other sheet. A polar sheet's free structure may be given either way up. No sheet's stability was tested. Structures are Cartesian, in Å.", "method": "The programs are VASP 6.6.1 (our patched build r9) and our DFT code, both without spin polarisation. Each free sheet is relaxed in r²SCAN+rVV10 in VASP, within its structure type, after a rough relaxation in PBEsol. Its band edges against the vacuum are from HSE06 in VASP, plus a shift by spin–orbit coupling. Its r²SCAN edges, which are given for comparison, are also VASP's, without the coupling. For SnS, the spin–orbit shift is from r²SCAN in VASP. For Mo₀.₂₅W₀.₇₅Te₂, the spin–orbit shift is from r²SCAN in VASP. A slightly strained common cell gives the spacing, the binding and the dipole that joining makes, which is added to the offsets. The stack is relaxed in r²SCAN+rVV10 in VASP, with no dipole correction, and then in our DFT code, with a dipole correction, to forces of 0.03 eV/Å. Its binding and dipole are from single points in r²SCAN+rVV10 in our DFT code, with a dipole correction and without spin–orbit coupling. The common cell stands for a twisted or incommensurate stack, on which the spacing and binding depend. The sheets' mixing of states and screening of each other are left out, as are excitons, and an alloy is one ordered cell. The check against measurements used only VASP, with spin–orbit shifts from r²SCAN, so the steps in our DFT code are untested against measurement.", "check_against_measurements": {"summary": "No barrier for electrons was scored against a measurement in this family. Five between dichalcogenides of Mo, W or Pt were missed by 0.07 eV on average (Baranowski 2017, Li 2021, Catanzaro 2023, Zhao 2024, Zhang 2025). The one that was found for another sheet, from MoS₂ into BN, is converted from two measurements for holes that disagree (Xing 2020, Huberich 2026), and the calculation is 1.3 eV under their mean. The barrier for holes failed its check, mostly through doubtful measurements that it missed by up to 2.8 eV, as from WSe₂ into SnS₂ (Zribi 2019). It was 0.4 to 0.5 eV too small into BN from three dichalcogenides (Ulstrup 2019, Sushko 2020, Magorrian 2022), and 0.4 too large from MoSe₂ into PbI₂ (Xiao 2020). From WS₂ into GaS it is 0.97 eV, against 0.58 for stoichiometric GaS and 0.92 for a sulphur-poor film (Lu 2021). The least change below is a guess from those misses. No binding energy was checked.", "properties": {"barrier for electrons": {"bar": "unchecked", "least_change_taken_as_resolved": "0.6 eV"}}, "failed": {"barrier for holes": "an error in a change of 1.12 eV, against a bar of 0.35 and 1.07 for predicting no change, mostly through three doubtful measurements among nine"}}, "warnings": ["The telluride alloy is in its prismatic form. Grown crystals with over about 8% of W are distorted semimetals instead (Rhodes et al., arXiv:1610.02480)."], "caution": "Some of these results are doubtful; see the notes after them.", "first": {"name": "SnS", "formula": "SnS", "structure_type": "puckered, like black phosphorus", "edges_against_the_facing_vacuum_eV": {"r2SCAN": {"valence": -4.925, "conduction": -3.03}, "HSE06": {"valence": -5.128, "conduction": -2.912}, "HSE06_with_spin_orbit_shift": {"valence": -5.123, "conduction": -2.997}}, "edges_in_this_cell's_zone": ["0.56 Å⁻¹ from Γ", "0.66 Å⁻¹ from Γ"], "gap_eV": 2.126, "least_direct_gap_eV": 2.324, "vacuum_rise_from_far_to_facing_side_eV": -0.0, "before_relaxing": {"symbols": ["Sn", "S", "Sn", "S"], "cell": [[4.026, 0.0, 0.0], [0.0, 4.4408, 0.0], [0.0, 0.0, 16.5864]], "positions": [[0.0, 0.177632, 9.5864], [2.013, 2.042768, 9.5864], [2.013, 2.398032, 7.0], [0.0, -0.177632, 7.0]]}, "relaxed": {"symbols": ["Sn", "S", "Sn", "S"], "cell": [[3.966142, 0.0, 0.0], [0.0, 4.347258, 0.0], [0.0, 0.0, 16.953471]], "positions": [[0.0, 0.215361, 9.953471], [1.983071, 1.958268, 9.53263], [1.983071, 2.38899, 7.0], [0.0, 4.131897, 7.420841]]}}, "second": {"name": "Mo0.25W0.75Te2", "formula": "MoW3Te8", "structure_type": "trigonal prisms, with the metals ordered in a 2×2 cell", "edges_against_the_facing_vacuum_eV": {"r2SCAN": {"valence": -4.885, "conduction": -3.723}, "HSE06": {"valence": -5.062, "conduction": -3.582}, "HSE06_with_spin_orbit_shift": {"valence": -4.825, "conduction": -3.601}}, "edges_in_this_cell's_zone": ["K", "K"], "gap_eV": 1.223, "least_direct_gap_eV": 1.223, "vacuum_rise_from_far_to_facing_side_eV": -0.0, "before_relaxing": {"symbols": ["Te", "Mo", "Te", "Te", "W", "Te", "Te", "W", "Te", "Te", "W", "Te"], "cell": [[7.1788, 0.0, 0.0], [-3.5894, 6.217023, 0.0], [0.0, 0.0, 17.58497]], "positions": [[0.0, 2.072341, 7.0], [0.0, 0.0, 8.792485], [0.0, 2.072341, 10.58497], [-1.7947, 5.180853, 7.0], [-1.7947, 3.108512, 8.792485], [-1.7947, 5.180853, 10.58497], [3.5894, 2.072341, 7.0], [3.5894, 0.0, 8.792485], [3.5894, 2.072341, 10.58497], [1.7947, 5.180853, 7.0], [1.7947, 3.108512, 8.792485], [1.7947, 5.180853, 10.58497]]}, "relaxed": {"symbols": ["Te", "Mo", "Te", "Te", "W", "Te", "Te", "W", "Te", "Te", "W", "Te"], "cell": [[7.085691, 0.0, 0.0], [-3.542846, 6.136389, 0.0], [0.0, 0.0, 17.596653]], "positions": [[-0.0, 2.044153, 7.0], [-0.0, 0.0, 8.798326], [-0.0, 2.044153, 10.596653], [-1.772557, 5.114312, 7.0], [-1.767593, 3.070406, 8.798326], [-1.772557, 5.114312, 10.596653], [3.542846, 2.045463, 7.002985], [-0.0, 6.131966, 8.798326], [3.542846, 2.045463, 10.593668], [1.772557, 5.114312, 7.0], [1.767593, 3.070406, 8.798326], [1.772557, 5.114312, 10.596653]]}}, "alignment": "type I, with both carriers lowest in Mo₀.₂₅W₀.₇₅Te₂", "barriers_from_first_into_second_eV": {"electron": -0.642, "hole": -0.261}, "stack": {"principal_strains": [[-0.0078, -0.0194], [0.0206, 0.008]], "spacing_A": 3.453, "rigid_binding_meV_per_A2": 19.98, "rise_of_second_sheet_by_the_dipole_eV": -0.038, "before_relaxing": {"symbols": ["Sn", "S", "Sn", "S", "Sn", "S", "Sn", "S", "Sn", "S", "Sn", "S", "Sn", "S", "Sn", "S", "Sn", "S", "Sn", "S", "Sn", "S", "Sn", "S", "Sn", "S", "Sn", "S", "Sn", "S", "Sn", "S", "Sn", "S", "Sn", "S", "Sn", "S", "Sn", "S", "Sn", "S", "Sn", "S", "Sn", "S", "Sn", "S", "Sn", "S", "Sn", "S", "Sn", "S", "Sn", "S", "Sn", "S", "Sn", "S", "Sn", "S", "Sn", "S", "Te", "Mo", "Te", "Te", "W", "Te", "Te", "W", "Te", "Te", "W", "Te", "Te", "Mo", "Te", "Te", "W", "Te", "Te", "W", "Te", "Te", "W", "Te", "Te", "Mo", "Te", "Te", "W", "Te", "Te", "W", "Te", "Te", "W", "Te", "Te", "Mo", "Te", "Te", "W", "Te", "Te", "W", "Te", "Te", "W", "Te", "Te", "Mo", "Te", "Te", "W", "Te", "Te", "W", "Te", "Te", "W", "Te", "Te", "Mo", "Te", "Te", "W", "Te", "Te", "W", "Te", "Te", "W", "Te"], "cell": [[14.45675, 0.0, 0.0], [3.701198, 18.565438, 0.0], [0.0, 0.0, 24.519124]], "positions": [[13.682379, 5.629252, 9.953471], [11.103879, 5.393978, 9.53263], [10.856076, 5.049082, 7.0], [11.429114, 2.493128, 7.420841], [11.18131, 2.148232, 9.953471], [8.602811, 1.912958, 9.53263], [8.355007, 1.568062, 7.0], [12.629243, 17.577547, 7.420841], [15.532977, 14.911971, 9.953471], [12.954478, 14.676697, 9.53263], [12.706674, 14.331801, 7.0], [13.279713, 11.775847, 7.420841], [13.031909, 11.430951, 9.953471], [10.45341, 11.195677, 9.53263], [10.205606, 10.850781, 7.0], [10.778644, 8.294827, 7.420841], [10.530841, 7.949931, 9.953471], [7.952341, 7.714657, 9.53263], [7.704538, 7.369761, 7.0], [8.277576, 4.813808, 7.420841], [8.029773, 4.468912, 9.953471], [5.451273, 4.233638, 9.53263], [5.20347, 3.888742, 7.0], [5.776508, 1.332788, 7.420841], [5.528704, 0.987892, 9.953471], [2.950205, 0.752618, 9.53263], [2.702401, 0.407722, 7.0], [6.976637, 16.417207, 7.420841], [12.38144, 17.232651, 9.953471], [9.80294, 16.997377, 9.53263], [9.555137, 16.652481, 7.0], [10.128175, 14.096527, 7.420841], [9.880371, 13.751631, 9.953471], [7.301872, 13.516357, 9.53263], [7.054068, 13.171461, 7.0], [7.627107, 10.615507, 7.420841], [7.379303, 10.270611, 9.953471], [4.800804, 10.035337, 9.53263], [4.553, 9.690441, 7.0], [5.126038, 7.134487, 7.420841], [4.878235, 6.789591, 9.953471], [2.299735, 6.554317, 9.53263], [2.051932, 6.209421, 7.0], [2.62497, 3.653468, 7.420841], [2.377167, 3.308572, 9.953471], [14.255417, 3.073298, 9.53263], [14.007613, 2.728402, 7.0], [0.123902, 0.172448, 7.420841], [18.034046, 18.39299, 9.953471], [15.455546, 18.157717, 9.53263], [15.207743, 17.812821, 7.0], [15.780781, 15.256867, 7.420841], [6.728834, 16.072311, 9.953471], [4.150334, 15.837037, 9.53263], [3.902531, 15.492141, 7.0], [4.475569, 12.936187, 7.420841], [4.227765, 12.591291, 9.953471], [16.106016, 12.356017, 9.53263], [15.858212, 12.011121, 7.0], [1.9745, 9.455167, 7.420841], [16.183447, 9.110271, 9.953471], [13.604947, 8.874997, 9.53263], [13.357144, 8.530101, 7.0], [13.930182, 5.974148, 7.420841], [13.013989, 11.516206, 17.519124], [14.824757, 12.546959, 15.720798], [13.013989, 11.516206, 13.922471], [11.191227, 8.419986, 17.519124], [12.999264, 9.454949, 15.720798], [11.191227, 8.419986, 13.922471], [11.220237, 14.609786, 17.516139], [9.392891, 9.45495, 15.720798], [11.220237, 14.609786, 13.925456], [9.397488, 11.516207, 17.519124], [11.210548, 12.542499, 15.720798], [9.397488, 11.516207, 13.922471], [9.370798, 5.327727, 17.519124], [11.181566, 6.358479, 15.720798], [9.370798, 5.327727, 13.922471], [7.548037, 2.231506, 17.519124], [9.356073, 3.26647, 15.720798], [7.548037, 2.231506, 13.922471], [7.577046, 8.421307, 17.516139], [5.749701, 3.26647, 15.720798], [7.577046, 8.421307, 13.925456], [5.754297, 5.327727, 17.519124], [7.567357, 6.35402, 15.720798], [5.754297, 5.327727, 13.922471], [9.428805, 17.704686, 17.519124], [7.538375, 0.17, 15.720798], [9.428805, 17.704686, 13.922471], [7.606043, 14.608465, 17.519124], [9.41408, 15.643429, 15.720798], [7.606043, 14.608465, 13.922471], [3.933855, 2.232827, 17.516139], [5.807707, 15.643429, 15.720798], [3.933855, 2.232827, 13.925456], [5.812304, 17.704686, 17.519124], [7.625364, 18.730979, 15.720798], [5.812304, 17.704686, 13.922471], [5.785614, 11.516206, 17.519124], [7.596382, 12.546959, 15.720798], [5.785614, 11.516206, 13.922471], [3.962853, 8.419986, 17.519124], [5.770889, 9.454949, 15.720798], [3.962853, 8.419986, 13.922471], [3.991862, 14.609786, 17.516139], [2.164517, 9.45495, 15.720798], [3.991862, 14.609786, 13.925456], [16.625863, 11.516207, 17.519124], [3.982173, 12.542499, 15.720798], [16.625863, 11.516207, 13.922471], [2.142424, 5.327727, 17.519124], [3.953191, 6.358479, 15.720798], [2.142424, 5.327727, 13.922471], [14.776412, 2.231506, 17.519124], [2.127699, 3.26647, 15.720798], [14.776412, 2.231506, 13.922471], [14.805421, 8.421307, 17.516139], [12.978076, 3.26647, 15.720798], [14.805421, 8.421307, 13.925456], [12.982672, 5.327727, 17.519124], [14.795732, 6.35402, 15.720798], [12.982672, 5.327727, 13.922471], [16.65718, 17.704686, 17.519124], [0.31, 0.17, 15.720798], [16.65718, 17.704686, 13.922471], [14.834418, 14.608465, 17.519124], [16.642455, 15.643429, 15.720798], [14.834418, 14.608465, 13.922471], [11.16223, 2.232827, 17.516139], [13.036082, 15.643429, 15.720798], [11.16223, 2.232827, 13.925456], [13.040678, 17.704686, 17.519124], [14.853739, 18.730979, 15.720798], [13.040678, 17.704686, 13.922471]]}, "relaxed": {"symbols": ["Sn", "S", "Sn", "S", "Sn", "S", "Sn", "S", "Sn", "S", "Sn", "S", "Sn", "S", "Sn", "S", "Sn", "S", "Sn", "S", "Sn", "S", "Sn", "S", "Sn", "S", "Sn", "S", "Sn", "S", "Sn", "S", "Sn", "S", "Sn", "S", "Sn", "S", "Sn", "S", "Sn", "S", "Sn", "S", "Sn", "S", "Sn", "S", "Sn", "S", "Sn", "S", "Sn", "S", "Sn", "S", "Sn", "S", "Sn", "S", "Sn", "S", "Sn", "S", "Te", "Mo", "Te", "Te", "W", "Te", "Te", "W", "Te", "Te", "W", "Te", "Te", "Mo", "Te", "Te", "W", "Te", "Te", "W", "Te", "Te", "W", "Te", "Te", "Mo", "Te", "Te", "W", "Te", "Te", "W", "Te", "Te", "W", "Te", "Te", "Mo", "Te", "Te", "W", "Te", "Te", "W", "Te", "Te", "W", "Te", "Te", "Mo", "Te", "Te", "W", "Te", "Te", "W", "Te", "Te", "W", "Te", "Te", "Mo", "Te", "Te", "W", "Te", "Te", "W", "Te", "Te", "W", "Te"], "cell": [[14.45675, 0.0, 0.0], [3.701198, 18.565438, 0.0], [0.0, 0.0, 24.12054]], "positions": [[13.558964, 5.996185, 10.049785], [10.919086, 5.728983, 9.670117], [10.728644, 5.405507, 7.098471], [11.25183, 2.80722, 7.412403], [11.038689, 2.546007, 9.967666], [8.413454, 2.214095, 9.573262], [8.206802, 1.89574, 7.021061], [12.458372, 17.88845, 7.423233], [15.40815, 15.279998, 10.053951], [12.771262, 15.01093, 9.66937], [12.580357, 14.68602, 7.097456], [13.101711, 12.088645, 7.413332], [12.887651, 11.824857, 9.969113], [10.262766, 11.496646, 9.572915], [10.057005, 11.178212, 7.020904], [10.607288, 8.605409, 7.423656], [10.358591, 8.319359, 9.973515], [7.750248, 7.962934, 9.544001], [7.549774, 7.654748, 7.002401], [8.099522, 5.096735, 7.467939], [7.86982, 4.7734, 10.016696], [5.254698, 4.448482, 9.619221], [5.047458, 4.158524, 7.069263], [5.584096, 1.585121, 7.464201], [5.42926, 1.259787, 10.018528], [2.784711, 0.973969, 9.694252], [2.557395, 0.690576, 7.133141], [6.783948, 16.6677, 7.470067], [12.209446, 17.601053, 9.972745], [9.601694, 17.245242, 9.5417], [9.40092, 16.938023, 7.000366], [9.951486, 14.379237, 7.463452], [9.721881, 14.05915, 10.012146], [7.10598, 13.733046, 9.618861], [6.897549, 13.441684, 7.069247], [7.433891, 10.868975, 7.464474], [7.278439, 10.542639, 10.019025], [4.634661, 10.255632, 9.692677], [4.406363, 9.972805, 7.13134], [4.932469, 7.383595, 7.465432], [4.789295, 7.054925, 10.02085], [2.137287, 6.818814, 9.707135], [1.924997, 6.517238, 7.142266], [2.43244, 3.920801, 7.529798], [2.247342, 3.56469, 10.079692], [14.055951, 3.372909, 9.705232], [13.891652, 3.053827, 7.13659], [-0.062514, 0.45865, 7.565284], [17.892175, 18.686662, 10.116516], [15.248011, 18.482271, 9.709199], [15.095412, 18.16373, 7.13362], [15.603164, 15.56113, 7.49659], [6.642948, 16.337776, 10.026178], [3.990527, 16.101857, 9.712159], [3.777369, 15.801104, 7.146792], [4.282624, 13.203456, 7.530426], [4.09759, 12.845135, 10.079655], [15.90525, 12.657907, 9.708096], [15.741204, 12.337013, 7.138822], [1.787277, 9.743008, 7.565538], [16.041841, 9.402714, 10.116491], [13.396955, 9.197081, 9.709642], [13.244764, 8.880245, 7.133443], [13.750244, 6.276487, 7.492238], [13.14123, 11.25117, 17.063929], [14.970651, 12.268348, 15.299132], [13.17052, 11.223208, 13.52926], [11.312302, 8.15415, 17.057119], [13.144147, 9.169228, 15.304383], [11.366013, 8.13665, 13.50846], [11.341928, 14.342385, 17.034572], [9.539708, 9.184752, 15.23976], [11.390124, 14.338911, 13.479102], [9.525926, 11.249796, 17.018091], [11.347321, 12.268969, 15.260263], [9.555215, 11.249351, 13.45218], [9.491312, 5.059547, 17.040013], [11.319772, 6.078447, 15.288848], [9.540554, 5.057126, 13.473295], [7.676355, 1.96477, 17.01723], [9.491143, 2.995754, 15.259748], [7.705007, 1.965993, 13.450878], [7.714657, 8.158577, 16.998908], [5.894818, 3.001798, 15.224482], [7.727867, 8.160595, 13.451713], [5.903176, 5.0664, 17.005123], [7.715876, 6.08146, 15.228835], [5.897611, 5.076105, 13.45147], [9.56566, 17.442211, 17.003014], [7.683566, -0.101058, 15.238705], [9.578179, 17.442349, 13.44542], [7.754153, 14.347982, 17.005764], [9.56017, 15.373425, 15.22913], [7.747467, 14.356956, 13.45161], [4.089308, 1.973896, 17.007248], [5.951914, 15.391207, 15.242189], [4.058608, 1.99419, 13.46368], [5.971902, 17.452094, 17.021724], [4.064964, -0.092539, 15.225175], [5.925512, 17.468704, 13.472342], [5.940463, 11.256851, 17.013703], [7.739585, 12.281796, 15.225856], [5.909152, 11.276881, 13.460092], [4.121304, 8.167176, 17.022454], [5.909946, 9.19933, 15.226909], [4.075747, 8.185292, 13.473244], [4.152362, 14.357496, 17.035089], [2.296591, 9.199552, 15.275162], [4.115805, 14.368327, 13.492705], [16.786469, 11.257242, 17.061001], [4.120252, 12.285438, 15.262236], [16.761632, 11.265393, 13.490395], [2.302095, 5.074362, 17.039143], [4.096137, 6.105573, 15.242507], [2.265591, 5.086437, 13.487249], [14.936955, 1.971902, 17.060028], [2.264145, 3.011438, 15.260875], [14.912078, 1.980615, 13.488682], [14.959473, 8.155366, 17.067529], [13.126067, 2.987651, 15.297767], [14.937872, 8.154219, 13.507663], [13.124879, 5.059824, 17.069985], [14.929678, 6.087191, 15.286124], [13.117952, 5.042397, 13.522431], [16.810984, 17.438267, 17.071785], [0.441351, -0.086623, 15.274113], [16.788593, 17.436241, 13.501666], [14.975774, 14.341714, 17.070825], [16.775055, 15.378273, 15.286031], [14.970837, 14.321162, 13.521868], [11.291019, 1.968345, 17.058171], [13.176728, 15.363506, 15.287463], [11.318816, 1.939718, 13.533784], [13.162349, 17.438396, 17.055845], [11.299292, -0.122786, 15.304056], [13.216247, 17.421278, 13.507169]]}}, "notes_on_the_results": {"warnings": ["One barrier is too near zero for this method to settle the type of alignment."]}, "run_times": ["relaxation in r²SCAN+rVV10, in our DFT code (136 atoms): 271 s on 32 vCPUs (AMD EPYC).", "single point in r²SCAN+rVV10, in our DFT code (136 atoms): 188 s on 32 vCPUs (Intel Xeon).", "single point in r²SCAN+rVV10, in our DFT code, 2 runs (64 to 72 atoms): 28 to 56 s each on 16 vCPUs (AMD EPYC)."]}